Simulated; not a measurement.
{"formula": "CuInCr4S8", "space_group": "R3m", "property": "electric field gradients and quadrupole couplings", "method": {"name": "r²SCAN", "program": "dft", "known_error": "In our tests on 74 crystals, none a known magnet or with a U, 83 quadrupole couplings lay typically 10% from the measured ones, but small ones can be far off, and in four salts with nearly degenerate d orbitals Fe's Mössbauer splittings were mostly 1.6 to 3 times too large."}, "notes": ["The gradients are for atoms at rest. Vzz is the tensor's principal value of largest size. A coupling is the size of eQVzz/h, for the isotope's tabulated quadrupole moment Q (Stone, IAEA, INDC(NDS)-0833, 2021). A site's number counts its element's sites in the structure's order.", "Spin–orbit coupling is left out, which can move the gradients at and beside In. In our tests it moved some heavy elements' by next to nothing, and Bi's in Bi₂Se₃ by over half.", "The gradients are those of the magnetic state, whose order, uneven filling of the orbitals or slight distortion can give a site a gradient or an asymmetry that the structure's symmetry forbids. Where it makes a site's atoms differ, the largest is given. An NQR line leaves out the hyperfine field of that order, which would split it.", "The remaining notes are on the crystal's structure and ground state.", "Without a U, r²SCAN can turn an insulating sulfide or selenide with moments into a metal, as r²SCAN did GaV₄S₈ in our tests, though most such metals had no gap in HSE06 either.", "r²SCAN can give a metal moments that are too large, or that the real one lacks, and can choose the wrong order."], "caution": "Some of these results are doubtful; see the notes after them.", "structure": {"cell": {"a": 7.081, "c": 17.882}, "sites": [["Cu", "3a", 0, 0, 0], ["In", "3a", 0, 0, 0.3686], ["Cr", "3a", 0, 0, 0.7447], ["Cr", "9b", 0.1631, 0.8369, 0.2063], ["S", "3a", 0, 0, 0.1309], ["S", "3a", 0, 0, 0.6121], ["S", "9b", 0.1612, 0.8388, 0.4645], ["S", "9b", 0.1705, 0.8295, 0.9471]], "relaxed_in": "r²SCAN", "starting_structure": "a calculated one from the Materials Project"}, "values": {"sites": {"Cu": {"Vzz_1e21_V_per_m2": -0.54, "asymmetry": 0.0, "Vzz_axis": "along c (towards a neighbouring S)", "isotope": "63Cu", "quadrupole_coupling_size_MHz": 2.85, "highest_NQR_line_MHz": 1.43}, "In": {"Vzz_1e21_V_per_m2": -1.65, "asymmetry": 0.0, "isotope": "115In", "quadrupole_coupling_size_MHz": 30.9, "highest_NQR_line_MHz": 5.14}, "Cr1": {"Vzz_1e21_V_per_m2": -3.06, "asymmetry": 0.0, "isotope": "53Cr", "quadrupole_coupling_size_MHz": 11.1, "highest_NQR_line_MHz": 5.55}, "Cr2": {"Vzz_1e21_V_per_m2": 0.68, "asymmetry": 0.86, "isotope": "53Cr", "quadrupole_coupling_size_MHz": 2.45, "highest_NQR_line_MHz": 1.37}, "S1": {"Vzz_1e21_V_per_m2": 1.69, "asymmetry": 0.0, "isotope": "33S", "quadrupole_coupling_size_MHz": 2.83, "highest_NQR_line_MHz": 1.42}, "S2": {"Vzz_1e21_V_per_m2": 0.83, "asymmetry": 0.0, "isotope": "33S", "quadrupole_coupling_size_MHz": 1.39, "highest_NQR_line_MHz": 0.693}, "S3": {"Vzz_1e21_V_per_m2": 3.13, "asymmetry": 0.27, "isotope": "33S", "quadrupole_coupling_size_MHz": 5.26, "highest_NQR_line_MHz": 2.66}, "S4": {"Vzz_1e21_V_per_m2": 1.55, "asymmetry": 0.04, "isotope": "33S", "quadrupole_coupling_size_MHz": 2.6, "highest_NQR_line_MHz": 1.3}}}, "ground_state": {"method": "r²SCAN", "program": "dft", "energy_above_hull_meV_per_atom": 111, "magnetic_order": "ferromagnetic"}, "notes_on_the_results": {"notes": ["By Löwdin's projections, Cu's d orbitals hold 9.72 electrons, and dxy + dx²−y² − (dxz + dyz)/2 − dz² is +0.01, with z along the axis of Vzz. These counts move charge from anions to cations, so they compare only between sites with like neighbours, and to about 0.03 electron. A positive imbalance makes Vzz more positive, but uneven p orbitals, which aren't counted, often outweigh it.", "At In, Cr1, Cr2, S1, S2, S3 and S4, a coarser mesh of k-points may change the gradient by up to a quarter, or by 0.04 × 10²¹ V/m² where it is small.", "Where the asymmetry is near 1, Vzz's sign and axis say little.", "The remaining notes are on the crystal's structure and ground state.", "The crystal lies 111 meV per atom above another structure of this formula, one built by analogy with a form of AgInCr₄S₈, in space group F-43m.", "The Cr ions lie on a symmetry axis and, by a rough count from the net moment, may have their d level partly filled, and no run started from a Jahn–Teller distortion that alternates from ion to ion. So r²SCAN could have missed a gap that needs such a distortion, or an order of the orbitals or charges."]}, "run_times": {"this_property": ["r²SCAN single point with electric field gradients, 2 runs (14 atoms, spin-polarised): 47 s (7×7×7 k-mesh) and 85 s (9×9×9 k-mesh) on 16 vCPUs (AMD EPYC).", "r²SCAN single point (14 atoms, 392 k-points, spin-polarised): 54 s on 16 vCPUs (AMD EPYC).", "Together these used 50 vCPU-minutes."]}}